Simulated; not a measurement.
{"formula": "Li2MnVSe4", "space_group": "P2/m", "property": "plasma frequency and Fermi velocity", "method": {"name": "r²SCAN", "program": "The DFT code and BoltzTraP2 26.3.1", "known_error": "In our tests on 28 metals, its plasma frequencies missed the measured ones by 13% in the median and were mostly too high, most of all in the magnets Fe and FeSn, at 1.7 and 2.6 times the measured."}, "notes": ["BoltzTraP2 interpolated the bands from 994 irreducible k-points. The sums over the Fermi surface are at 300 K, without spin–orbit coupling. The plasma frequency is Drude's, unscreened. All electrons are taken to have one mean free path λ, which isn't calculated. Correlations that make electrons heavier are left out.", "These are the figures of the magnetic order that is given, and can change much with that order.", "The remaining notes are on the crystal's structure and ground state.", "Without a U, r²SCAN can turn an insulating sulfide or selenide with moments into a metal, as r²SCAN did GaV₄S₈ in our tests, though most such metals had no gap in HSE06 either.", "r²SCAN can give a metal moments that are too large, or that the real one lacks, and can choose the wrong order."], "structure": {"cell": {"a": 6.503, "b": 3.674, "c": 6.67, "beta": 109.09}, "sites": [["Li", "1a", 0, 0, 0], ["Li", "1e", 0.5, 0.5, 0], ["Mn", "1f", 0, 0.5, 0.5], ["V", "1g", 0.5, 0, 0.5], ["Se", "2m", 0.2441, 0, 0.7292], ["Se", "2n", 0.26, 0.5, 0.2688]], "relaxed_in": "r²SCAN", "starting_structure": "a calculated one from the Alexandria database"}, "values": {"plasma_frequency_eV": 1.66, "rms_fermi_velocity_1e5_m_per_s": 2.53, "resistivity_times_mean_free_path_1e-16_ohm_m2": 49.0, "lowest_plasma_frequency_eV": 1.4, "highest_plasma_frequency_eV": 1.99, "resistivity_times_mean_free_path_along_best_axis_1e-16_ohm_m2": 37.5, "resistivity_times_mean_free_path_along_worst_axis_1e-16_ohm_m2": 63.8, "spin_polarisation_of_current_percent": 100}, "ground_state": {"method": "r²SCAN", "program": "dft", "energy_above_hull_meV_per_atom": 12, "magnetic_order": "ferromagnetic"}, "notes_on_the_results": {"notes": ["The plasma frequency is 1.99 eV at 16° from [101], 1.55 along b and 1.40 at 14° from [10−1], with a root mean square of 1.66.", "The resistivity times λ is 37.5 × 10⁻¹⁶ Ω m² at 11° from [101], 52.7 along b and 63.8 at 10° from [10−1], with a harmonic mean of 49.0.", "The mean plasma frequency is 1.66 eV for the majority spin and 0.00 eV for the minority spin, which add in squares. In these sums the two spins have 0.31 and 0.00 states per eV and atom. With one relaxation time, the current's spin polarisation is 100%, in favour of the majority spin."]}, "run_times": {"this_property": ["r²SCAN single point with band energies, 6 runs (8 atoms, 616 k-points, spin-polarised): from 17 s (bands at 144 k-points) to 66 s (bands at 497 k-points) on 16 vCPUs, summing to 3.8 min.", "BoltzTraP2, band interpolation and Boltzmann transport, 3 runs (8 atoms, 7 bands): from 5 s (144 irreducible k-points) to 9 s (994 irreducible k-points) on 4 vCPUs (AMD EPYC), summing to 19 s.", "Together these used 62 vCPU-minutes."]}}